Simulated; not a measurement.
{"material": "amorphous Ge₄₅Sb₁₁Se₂₉Te₁₅", "nominal_atomic_percent": {"Ge": 45.0, "Sb": 11.0, "Se": 29.0, "Te": 15.0}, "how_its_cells_were_made": "A learned potential (a NEP) cooled 6 melts of about 100 atoms (starting temperature 1200 K) at 0.7 K/ps, under 0.3 GPa, and another, PET-MAD, annealed them. VASP, in r²SCAN+rVV10 without spin, then relaxed each glass's atoms and volume at 0 K. The melts were cooled under a load, which was chosen to bring six trial glasses near their measured densities. So fast a quench leaves more disorder than a real glass has, and the composition may really crystallise or unmix.", "cell": "Number 5 of 6. One cell's values scatter about the glass's.", "atoms_in_the_cell": {"Ge": 44, "Sb": 10, "Se": 28, "Te": 15}, "structure": {"method": "A learned potential's quench, last relaxed in r²SCAN+rVV10 by our DFT code.", "cubic_cell_side_angstrom": 13.934, "positions_angstrom": {"Ge": [[7.37, 13.24, 5.06], [5.9, 8.38, 12.35], [2.08, 3.73, 12.29], [1.41, 3.18, 5.44], [12.63, 5.78, 7.89], [13.33, 1.99, 0.56], [10.99, 13.77, 12.43], [8.03, 3.02, 1.99], [12.3, 3.03, 12.47], [12.53, 7.33, 2.05], [2.08, 11.31, 9.85], [1.72, 7.38, 5.2], [4.77, 6.09, 3.09], [12.06, 10.6, 13.59], [8.13, 9.28, 9.8], [11.43, 7.45, 11.8], [12.03, 10.77, 8.57], [0.94, 2.94, 8.99], [10.45, 12.1, 4.22], [10.19, 4.32, 1.35], [5.67, 7.23, 5.68], [5.23, 5.34, 0.77], [2.17, 8.59, 7.4], [13.34, 6.78, 4.36], [8.97, 10.46, 11.89], [2.52, 13.27, 13.02], [6.39, 3.51, 5.62], [12.88, 13.04, 3.92], [4.98, 10.81, 0.73], [3.88, 0.79, 9.9], [3.04, 5.19, 4.72], [3.32, 5.68, 13.23], [0.05, 9.84, 10.08], [12.32, 9.75, 2.07], [12.88, 2.4, 5.92], [5.97, 12.54, 11.54], [2.16, 13.68, 5.66], [5.0, 8.63, 2.31], [12.22, 3.29, 2.33], [13.63, 10.62, 4.01], [9.95, 8.8, 5.28], [6.51, 1.3, 8.14], [1.75, 1.73, 13.74], [13.91, 5.69, 0.7]], "Sb": [[5.37, 0.79, 1.61], [4.54, 10.45, 10.61], [5.16, 11.56, 5.17], [1.27, 1.17, 3.46], [12.11, 13.57, 0.92], [8.95, 3.79, 6.84], [3.17, 2.62, 1.9], [6.11, 10.8, 7.89], [7.58, 12.06, 13.64], [6.3, 5.85, 9.25]], "Se": [[2.65, 1.78, 7.02], [3.25, 3.24, 10.2], [6.61, 7.4, 0.66], [11.74, 5.57, 5.59], [3.73, 12.69, 1.83], [10.26, 6.59, 2.12], [7.79, 7.11, 11.06], [1.61, 13.64, 10.42], [11.22, 2.09, 4.15], [10.75, 11.87, 10.97], [4.57, 4.8, 6.6], [5.0, 0.71, 12.14], [4.61, 8.33, 7.69], [6.69, 3.68, 13.9], [0.18, 4.62, 3.04], [3.24, 10.26, 13.1], [10.06, 9.99, 2.97], [10.27, 4.21, 12.86], [2.02, 7.02, 0.78], [9.95, 8.79, 13.32], [1.21, 7.82, 9.44], [6.49, 9.46, 4.18], [13.49, 8.92, 12.34], [4.12, 6.95, 11.42], [11.95, 1.31, 10.85], [1.07, 4.95, 7.48], [1.98, 10.99, 7.4], [8.72, 13.38, 3.1]], "Te": [[0.47, 12.04, 0.48], [11.62, 3.17, 8.15], [7.27, 5.11, 3.66], [7.51, 13.11, 9.5], [7.97, 6.86, 7.18], [13.35, 13.69, 6.49], [9.22, 11.22, 6.45], [2.1, 9.49, 3.63], [5.4, 1.22, 4.56], [10.69, 8.52, 9.29], [13.86, 4.75, 11.17], [8.9, 0.81, 6.78], [7.93, 3.4, 9.48], [12.59, 9.27, 6.1], [8.64, 0.76, 13.06]]}}, "density": {"method": "The volume that VASP's r²SCAN+rVV10 gave after the learned potential's quench.", "known_error": "It was about 4% under the measured density in 32 chalcogenide glasses and films.", "g_per_cm3": 5.24}, "thermal_conductivity": {"method": "Calculated by the harmonic theory of Allen and Feldman, in r²SCAN+rVV10 without spin, by our plane-wave PAW DFT code. That relaxed the cell's atoms again at its volume, to 0.003 eV/Å, and found its force constants by perturbation theory, at 300 eV and Γ. They were interpolated to 4×4×4 wavevectors. The long-ranged forces of the Born charges are left out in this cell, where the filled and empty levels at that k-point, which may be a defect's, lie within 0.5 eV, and the levels there are smeared by 0.05 eV. A mode's diffusivity sums its couplings to the others by the heat flux, and we gave that sum's delta function a Gaussian's standard deviation of 0.39 meV, which is four spacings of the lower half of the modes. The modes have Bose–Einstein statistics, and the structure is frozen at every temperature. Anharmonicity, the long free paths of sound waves, any electrons' heat and a film's interfaces are left out.", "known_error": "It usually reads low, and it failed its check on changes. For about 35 chalcogenide glasses and films at room temperature, it gave a median of about 0.75 of the measured value, and 0.6 to 1.15 for eight in ten. Most bulk selenides read about 0.7, as did Ge₂Sb₂Te₅, the best-measured film, while one laboratory's films and two Te-rich glasses mostly read high. It followed the changes among bulk Ge–Ga–Se glasses, but among like tellurides it did worse than assuming none. Other temperatures are unchecked, and many such glasses soften or crystallise below 600 K.", "at_300_k_w_per_m_k": 0.184, "along_x_y_and_z_at_300_k_w_per_m_k": [0.176, 0.195, 0.182], "by_temperature_w_per_m_k": {"100 K": 0.168, "150 K": 0.178, "200 K": 0.181, "250 K": 0.183, "300 K": 0.184, "400 K": 0.185, "500 K": 0.186, "600 K": 0.186}}, "run_times": ["r²SCAN+rVV10 relaxation, perturbation theory and Allen–Feldman sums in our DFT code (97 atoms): 878 s on 16 vCPUs (AMD EPYC)."]}